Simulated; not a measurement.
{"formula": "Li8Nb2O9", "space_group": "P-1", "property": "point defect", "of": {"defect": "F on O's site", "site": ["O", "2i", 0.0229, 0.3555, 0.8567]}, "method": {"name": "HSE06 supercell at one k-point, with the atoms held where r²SCAN left them after a search in PBEsol, and corrected for its size", "program": "VASP 6.6.1, with our DFT code for the band gap and the permittivities, and pydefect 0.10.1 for the correction"}, "notes": ["Only the nearest neighbours are listed, so longer bonds may be left out.", "In such a compound of Nb, HSE06's gap may be too wide as well as too narrow, and the levels' depths err with it.", "The remaining notes are on the crystal's structure and ground state.", "In a wide-gap oxide of Ti, V, Nb, Ta, Mo or W, the gap in r²SCAN is typically 0 to 15% below the measured edge of absorption, by our tests."], "caution": "Some of these results are doubtful; see the notes after them.", "structure": {"cell": {"a": 5.845, "b": 8.763, "c": 15.144, "alpha": 87.15, "beta": 79.16, "gamma": 70.65}, "sites": [["Li", "2i", 0.0216, 0.1257, 0.0429], ["Li", "2i", 0.0672, 0.6216, 0.462], ["Li", "2i", 0.0913, 0.8776, 0.7368], ["Li", "2i", 0.0957, 0.4083, 0.1429], ["Li", "2i", 0.1705, 0.6239, 0.2383], ["Li", "2i", 0.1751, 0.8702, 0.5372], ["Li", "2i", 0.2056, 0.3732, 0.9605], ["Li", "2i", 0.2445, 0.909, 0.3459], ["Li", "2i", 0.2856, 0.6274, 0.0498], ["Li", "2i", 0.2897, 0.3758, 0.7625], ["Li", "2i", 0.3297, 0.1289, 0.4456], ["Li", "2i", 0.3684, 0.8394, 0.1599], ["Li", "2i", 0.416, 0.3789, 0.5235], ["Li", "2i", 0.4395, 0.8771, 0.9781], ["Li", "2i", 0.4496, 0.1246, 0.261], ["Li", "2i", 0.4741, 0.6589, 0.6483], ["Nb", "2i", 0.0065, 0.3735, 0.3498], ["Nb", "2i", 0.1413, 0.1245, 0.8565], ["Nb", "2i", 0.2426, 0.1274, 0.6385], ["Nb", "2i", 0.3924, 0.6237, 0.8553], ["O", "2i", 0.0229, 0.3555, 0.8567], ["O", "2i", 0.0367, 0.1369, 0.5546], ["O", "2i", 0.0422, 0.8739, 0.2523], ["O", "2i", 0.1005, 0.6342, 0.9404], ["O", "2i", 0.1034, 0.3764, 0.6574], ["O", "2i", 0.1302, 0.1431, 0.3436], ["O", "2i", 0.1462, 0.8877, 0.0629], ["O", "2i", 0.193, 0.6235, 0.7494], ["O", "2i", 0.2053, 0.3842, 0.4365], ["O", "2i", 0.2638, 0.8731, 0.8429], ["O", "2i", 0.2775, 0.6142, 0.5593], ["O", "2i", 0.3094, 0.3725, 0.2471], ["O", "2i", 0.3401, 0.113, 0.9437], ["O", "2i", 0.359, 0.8961, 0.643], ["O", "2i", 0.4217, 0.364, 0.0563], ["O", "2i", 0.4238, 0.1251, 0.7506], ["O", "2i", 0.4747, 0.8575, 0.441], ["O", "2i", 0.4882, 0.6059, 0.1558]], "relaxed_in": "r²SCAN", "starting_structure": "a calculated one from the Materials Project"}, "values": {"host_band_gap_eV": 4.94, "stable_charges": [1, 0], "further_charges_may_be_stable": true, "transition_levels": [{"charges": "+1/0", "above_valence_band_eV": null, "below_conduction_band_eV": null}]}, "ground_state": {"method": "r²SCAN", "program": "our DFT code", "energy_above_hull_meV_per_atom": 0, "magnetic_order": "none"}, "notes_on_the_results": {"notes": ["Charges from +1 to −1 were calculated, in a supercell of 152 atoms whose images lie 8.8 Å apart. There, at one mean-value k-point, away from Γ, VASP relaxed twelve defect structures with PBEsol, and then, with r²SCAN, the best at each charge that the defect held. A relaxation stops, often at its first step in the second functional, once it is predicted to gain under 4 meV more in the first or 8 meV in the second, and that gain is counted. One that runs out of steps may have up to 50 meV left. The size correction (after Kumagai and Oba) uses a static permittivity of 18 to 21 by axis. Of three sites it is on the one that is lowest at a charge of +1, by 0.03 and 0.29 eV in PBEsol. Its other charges were started only there, and on another site its levels may differ. Of the 18 sites that O has, only three were calculated.", "VASP then ran HSE06 on three of the defect's structures and on the perfect cell, with the atoms held. Those are the states that were stable in r²SCAN or might become so, and the hybrid hasn't tested any other charge. The valence-band top is the perfect cell's highest level, moved by r²SCAN's step from its k-point to the true top, and the gap of 4.9 eV is HSE06's by our DFT code.", "As the Fermi level rises through the gap, the defect's charge goes from +1 to 0. (+1/0) isn't settled: at a charge of 0, the study in r²SCAN, with self-interaction taken out, traps its electron, and the hybrid binds it less than that study does, and by under 0.6 eV if at all, on a structure from that study. It isn't known whether the defect can turn negative.", "Counting from the valence-band top, the study from r²SCAN's energies, in the same gap, has (+1/0) at 3.97 eV. That study's energy at a charge of 0 isn't plain r²SCAN's, whose self-interaction tends to spread a carrier. The trapped electron's energy is taken from its orbital, as calculated in the same structure without that carrier.", "At a charge of +1, it has 5 Li at 1.97 to 2.19 Å and 1 Nb at 2.22 Å, where O had 1 Nb at 1.91 Å and 5 Li at 1.95 to 2.10 Å.", "At a charge of +1, HSE06 leaves a force of 0.7 eV/Å, net of any in the perfect cell, on an atom, so that state might gain up to some tenths of an eV by relaxing. With self-interaction taken out, the study in r²SCAN traps an electron 0.97 eV from the conduction-band bottom, at a charge of 0. Methods can differ by half an eV or more on such a carrier, even on one structure.", "At a charge of −1 the extra electrons spread widely from each of the search's usual starting structures that settled in PBEsol, whose conduction band lies too low. So four distorted starting structures were relaxed again at a k-point where that band lies 0.14 eV higher. None gave a settled structure with those electrons localised in the gap. A DX centre isn't ruled out.", "These further numbers aren't settled. A state at a charge of 0 isn't counted, since a carrier is bound less than in r²SCAN with its self-interaction taken out. If it is counted, then by HSE06's own states, at +1 and 0, (+1/0) lies 0.59 eV below the conduction-band bottom.", "No starting structure put a second electron into the first one's distortion, so a state with two may lie lower than any here, which would deepen its level or add one."], "on_the_method": {"known_error": "Twenty donors' levels were 0.13 eV from measured ones on average, but the eight deeper than 0.1 eV were 0.3 off and the worst 1.2."}}, "run_times": {"this_property": ["Our DFT code, r²SCAN single point (76 atoms, 16 k-points): 25 s on 4 vCPUs (Intel Xeon 6975P-C).", "Our DFT code, HSE06 single point with band energies (76 atoms, 12 k-points, bands at 3 k-points): 5.0 min on 32 vCPUs (Intel Xeon).", "Our DFT code, r²SCAN single point with band energies (76 atoms, 30 k-points, bands at 4 k-points): 11 s on 16 vCPUs (AMD EPYC).", "Our DFT code, r²SCAN DFPT Γ-point phonons, permittivity and Born charges with their ground state (76 atoms, 16 k-points, further k-points of its own for the field's response): 13 s on one H100 GPU.", "pydefect, finite-size charge corrections, 16 runs: 2 to 7 s each on 4 vCPUs, summing to 46 s.", "Its runs, timed or not, include those on the perfect crystal, and the semilocal search for the defect's structures."]}}